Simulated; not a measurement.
{"formula": "Ti5NbC6", "space_group": "C2/m", "property": "vacancy", "of": {"defect": "C vacancy", "site": ["C", "4i", 0.2479, 0, 0.7513], "charge": 0}, "method": {"name": "r²SCAN supercell, relaxed in a fixed cell", "program": "dft", "known_error": "In 25 pure metals the vacancy's energy was 0.3 eV from the measured one on average and up to 1.1 eV off; no alloy or metallic compound was checked, and of magnetic compounds only two oxides, whose O vacancies were 0.3 and 0.9 eV too high."}, "notes": ["It is in a supercell of 96 atoms that repeats every 10.7 Å.", "In the compound the chemical potential of C is at most its element's, and wherever it is lower, the vacancy costs less by as much.", "An element's sites are numbered in the order in which the structure lists them."], "values": {"formation_energy_with_its_atom_put_in_its_element_eV": 0.57, "the_same_with_no_atom_moved_eV": 1.44, "element_as": "graphite (space group P6_3/mmc)", "change_of_net_moment_muB": 0.0}, "structure": {"cell": {"a": 5.335, "b": 9.239, "c": 5.334, "beta": 109.47}, "sites": [["Ti", "2a", 0, 0, 0], ["Ti", "4g", 0, 0.3326, 0], ["Ti", "4h", 0, 0.1665, 0.5], ["Nb", "2d", 0, 0.5, 0.5], ["C", "4i", 0.2479, 0, 0.7513], ["C", "8j", 0.2481, 0.1679, 0.2481]], "relaxed_in": "r²SCAN", "starting_structure": "a calculated one from the Alexandria database"}, "ground_state": {"method": "r²SCAN", "program": "dft", "energy_above_hull_meV_per_atom": 0, "magnetic_order": "none"}, "notes_on_the_results": {"notes": ["Of the sites that DFT relaxed, the cheapest is C1.", "Relaxing moves the nearest atoms: 5 Ti by 0.11 Å outwards; 1 Nb by 0.11 Å outwards.", "A learned potential (PET-OMat) gave DFT its first guesses, and found no other low minimum by pushing the atoms around this vacancy. Also relaxed: C2, 0.07 eV higher (its largest move is Ti's 0.11 Å)."]}, "run_times": {"this_property": ["The learned potential PET-OMat, relaxations of a supercell with a vacancy (95 atoms, 2 defect positions): 42 s on 16 vCPUs (AMD EPYC).", "r²SCAN relaxation in a fixed cell, 3 runs (3×3×3 k-mesh, 4 steps): from 42 s to 2.6 min (both of those: 95 atoms) on 16 vCPUs, summing to 5.2 min.", "r²SCAN single point, 8 runs (95 atoms): from 66 s (3×3×3 k-mesh) to 10 min (160 k-points) on 16 vCPUs, summing to 32 min.", "r²SCAN single point (12 atoms, 1,280 k-points): 4 s on one H100 GPU.", "r²SCAN single point (12 atoms, 216 k-points): 19 s on 4 vCPUs (Intel Xeon 6975P-C).", "Together these used 10 vCPU-hours and 4 s of an H100.", "Its runs, timed or not, include those on the perfect crystal, but not any shared ones behind its element's energy."]}}